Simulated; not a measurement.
{"material": "amorphous Hf₅₅Nb₄₅ oxide", "nominal_atomic_percent": {"Hf": 17.05, "Nb": 13.95, "O": 68.99}, "how_its_cells_were_made": "The learned potential PET-MAD-S 1.6 cooled 6 melts of about 100 atoms (starting temperature 4300 to 4400 K) at 94 to 98 K/ps, with its pressure corrected to DFT's, to 45% of their starting temperature, and then to 300 K in a few ps. VASP, in r²SCAN+rVV10 without spin, then relaxed each glass's atoms and volume at 0 K. Springs kept the hot anions from pairing. So fast a quench leaves more disorder than a real glass has, and the composition may really crystallise or unmix.", "cell": "Number 5 of 6. One cell's values scatter about the glass's.", "atoms_in_the_cell": {"Hf": 17, "Nb": 14, "O": 69}, "structure": {"method": "A learned potential's quench, last relaxed in r²SCAN+rVV10 by our DFT code.", "cubic_cell_side_angstrom": 10.894, "positions_angstrom": {"Hf": [[9.23, 6.91, 8.29], [2.57, 0.36, 0.24], [9.68, 9.19, 5.9], [7.2, 0.21, 4.25], [0.33, 5.74, 5.41], [2.15, 2.99, 5.37], [8.12, 4.28, 0.2], [5.21, 2.72, 1.73], [6.38, 5.08, 8.44], [10.37, 1.39, 10.4], [3.15, 0.37, 3.54], [3.41, 8.12, 1.05], [8.17, 4.79, 5.67], [6.23, 7.91, 6.91], [5.39, 3.36, 5.17], [7.78, 10.82, 8.01], [3.39, 5.33, 7.63]], "Nb": [[7.62, 0.7, 0.99], [8.29, 8.24, 2.25], [0.38, 4.26, 8.35], [0.48, 8.47, 3.11], [1.25, 7.98, 9.38], [10.75, 1.1, 2.8], [4.85, 8.65, 4.2], [2.37, 8.52, 6.27], [6.49, 8.67, 10.02], [3.2, 5.06, 10.86], [1.11, 0.43, 7.47], [5.21, 2.22, 9.32], [5.63, 5.83, 2.87], [0.14, 4.78, 2.44]], "O": [[3.72, 4.19, 5.93], [9.6, 5.15, 1.3], [2.26, 6.84, 10.65], [9.24, 0.7, 3.75], [7.39, 6.73, 2.89], [9.37, 0.69, 8.86], [0.91, 10.29, 2.73], [0.99, 1.34, 0.96], [7.57, 7.87, 0.49], [2.56, 7.25, 7.98], [4.59, 3.58, 8.18], [2.07, 9.29, 10.53], [9.18, 8.73, 3.99], [10.25, 7.23, 6.5], [1.15, 9.17, 7.77], [5.16, 6.2, 7.16], [9.68, 4.78, 4.42], [10.08, 8.23, 1.66], [3.6, 1.53, 1.93], [0.66, 8.92, 5.04], [8.55, 8.8, 7.64], [7.44, 9.98, 2.26], [0.2, 6.05, 8.9], [1.3, 4.28, 4.17], [10.48, 2.93, 2.55], [8.54, 2.34, 0.31], [4.79, 8.63, 10.52], [6.14, 9.49, 8.2], [6.83, 1.56, 2.5], [5.09, 8.05, 2.39], [4.18, 5.99, 1.41], [7.41, 10.36, 10.3], [3.04, 9.29, 4.35], [1.99, 7.79, 2.39], [8.35, 5.33, 9.35], [4.9, 6.6, 4.38], [0.16, 6.51, 3.48], [2.53, 10.78, 6.47], [1.14, 0.59, 9.42], [9.56, 0.32, 1.12], [3.35, 10.04, 1.69], [6.72, 4.73, 4.33], [3.81, 1.94, 4.73], [6.01, 1.49, 0.19], [6.55, 3.64, 9.83], [8.07, 10.66, 6.03], [3.78, 1.05, 9.71], [4.14, 3.42, 0.15], [10.55, 0.02, 6.45], [6.86, 7.17, 8.88], [6.8, 3.87, 6.82], [1.37, 1.47, 4.08], [1.57, 4.7, 1.28], [4.46, 5.65, 9.55], [10.31, 8.19, 9.56], [4.33, 8.5, 6.26], [5.17, 10.58, 3.85], [7.74, 6.42, 6.7], [1.16, 2.35, 7.13], [2.12, 6.91, 5.47], [4.73, 4.0, 3.23], [6.59, 8.75, 5.05], [2.18, 4.43, 9.21], [10.52, 3.27, 9.72], [6.35, 1.31, 8.2], [1.53, 4.77, 6.76], [6.57, 1.81, 5.08], [9.88, 4.66, 7.04], [6.58, 4.46, 1.47]]}}, "density": {"method": "The volume that VASP's r²SCAN+rVV10 gave after the learned potential's quench.", "known_error": "It was 4% from the measured density (root mean square) in 45 oxide glasses and dense films.", "g_per_cm3": 6.99}, "thermal_conductivity": {"method": "Calculated by the harmonic theory of Allen and Feldman, in r²SCAN+rVV10 without spin, by our plane-wave PAW DFT code. That relaxed the cell's atoms again at its volume, to 0.003 eV/Å, and found its force constants by perturbation theory, at 500 eV and Γ. They were interpolated to 4×4×4 wavevectors, with the long-ranged forces of the Born charges. A mode's diffusivity sums its couplings to the others by the heat flux, and we gave that sum's delta function a Gaussian's standard deviation of 1.1 meV, which is four spacings of the lower half of the modes. The modes have Bose–Einstein statistics, and the structure is frozen at every temperature. Anharmonicity, the long free paths of sound waves, any electrons' heat and a film's interfaces are left out.", "known_error": "It usually reads low, and it failed its check on films. For about 55 bulk oxide glasses at room temperature, it gave a median 0.8 of the measured value, and 0.65 to 1.1 for eight in ten. About a quarter of those were measured as diffusivities, which we multiplied by our own heat capacities. For 19 oxide and nitride films the median was 0.8 too, but that range was 0.5 to 1.6, and it predicted the changes between one laboratory's films no better than assuming none. In–Zn and In–Ga–Zn oxides read 0.45 to 0.75, and no oxide of Hf or Zr could be checked. Other temperatures are nearly unchecked, and the cold values can be much lower still, as Si₃N₄'s was at 100 K.", "at_300_k_w_per_m_k": 0.821, "along_x_y_and_z_at_300_k_w_per_m_k": [0.847, 0.821, 0.796], "by_temperature_w_per_m_k": {"100 K": 0.404, "150 K": 0.559, "200 K": 0.675, "250 K": 0.759, "300 K": 0.821, "400 K": 0.901, "500 K": 0.946, "600 K": 0.974}}, "dielectric_response": {"method": "Perturbation theory in r²SCAN+rVV10 by our DFT code, on a shifted 2×2×2 mesh, with the ions' part from the harmonic modes at Γ. One soft mode can dominate that part in a cell.", "known_error": "These weren't themselves checked against measurements. In 356 oxide cells both constants were a median 2% above those of a method in VASP, whose static constant erred by about 25% against measured oxides. That one was 1.6 to 1.8 times too high for five of nine films with much La or Zr, and only 0.4 to 0.6 of the four highest measured constants, those of Nb₂O₅, SrTa₂O₆, LaLuO₃ and a bismuth borate.", "electronic_dielectric_constant": 4.66, "static_dielectric_constant": 23.7, "mean_born_charges_e": {"Hf": 5.25, "Nb": 6.27, "O": -2.57}}, "run_times": ["r²SCAN+rVV10 relaxation, perturbation theory with a field and Allen–Feldman sums in our DFT code (100 atoms): 626 s on 16 vCPUs (AMD EPYC)."]}